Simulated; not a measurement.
{"formula": "Mg5VRh6", "space_group": "Cmmm", "property": "relaxed structure and formation energy", "method": {"name": "r²SCAN", "program": "dft", "known_error": "On alloys and other crystals with few anions or none in our tests, it missed measured formation enthalpies by 0.05 eV per atom and volumes by 1.5% on average. Its competing phases and elements may have used any of our builds. Put on one zero, their energies agreed within 0.13 meV per atom in nine of ten, but about one magnetic run in fifty ended in another state."}, "notes": ["A learned potential took the relaxation's first steps, and DFT finished it. No distortion of lower symmetry was looked for, except any that an order of spins or orbitals brings, so the crystal may be unstable against one.", "The hull is built from a list of measured and predicted phases of these elements, in the same method. Most of those were relaxed by a learned potential and then loosely by DFT, which in a few left the potential's cell as it was.", "In our tests the cohesive energies of 22 transition metals missed by 0.4 eV per atom on average, and a compound carries its elements' errors in proportion.", "The states at the Fermi level are averaged over about 0.1 eV.", "A label such as Mg1 counts that element's sites, in the structure's order.", "The formation energy is relative to hcp Mg, bcc V and fcc Rh.", "Our list of phases has no other structure of this formula, so none was compared."], "structure": {"cell": {"a": 4.333, "b": 12.98, "c": 6.169}, "sites": [["Mg", "2a", 0, 0, 0], ["Mg", "4i", 0, 0.3327, 0], ["Mg", "4j", 0, 0.3293, 0.5], ["V", "2d", 0, 0, 0.5], ["Rh", "4l", 0, 0.5, 0.2642], ["Rh", "8n", 0, 0.1592, 0.2571]], "relaxed_in": "r²SCAN", "before_relaxation": {"source": "a calculated one from the Alexandria database", "space_group": "Cmmm", "cell": {"a": 4.374, "b": 13.093, "c": 6.224}, "sites": [["Mg", "2a", 0, 0, 0], ["Mg", "4i", 0, 0.3323, 0], ["Mg", "4j", 0, 0.3294, 0.5], ["V", "2d", 0, 0, 0.5], ["Rh", "4l", 0, 0.5, 0.2635], ["Rh", "8n", 0, 0.1592, 0.2573]]}}, "values": {"formation_energy_eV_per_atom": -0.534, "energy_above_hull_meV_per_atom": 0, "cohesive_energy_eV_per_atom": 4.36, "band_gap_eV": 0.0, "states_at_fermi_level_per_eV_per_atom": 0.47, "unenhanced_sommerfeld_coefficient_mJ_per_K2_per_mol_of_atoms": 1.11, "density_g_per_cm3": 7.56, "volume_Å3_per_atom": 14.46, "magnetic_order": "none", "dimensions_of_bonding": 3, "is_polar": false, "nearest_neighbours_Å": {"V–Rh": 2.55, "Mg–Rh": 2.6}, "neighbours": {"Mg1": "8 Rh (4 at 2.60 and 4 at 2.71 Å) and 4 Mg at 3.07 Å", "Mg2": "8 Rh (4 at 2.69, 2 at 2.72 and 2 at 2.75 Å) and 6 Mg (2 at 3.05, 2 at 3.07 and 2 at 3.08 Å)", "Mg3": "8 Rh (4 at 2.64, 2 at 2.65 and 2 at 2.67 Å), 4 Mg (2 at 2.99 and 2 at 3.08 Å) and 2 V at 3.10 Å", "V": "8 Rh (4 at 2.55 and 4 at 2.61 Å) [cube]", "Rh1": "2 V at 2.61 Å, 6 Mg (2 at 2.65, 2 at 2.71 and 2 at 2.72 Å) and 5 Rh (1 at 2.91 and 4 at 2.99 Å)", "Rh2": "1 V at 2.55 Å, 7 Mg at 2.60 to 2.75 Å and 3 Rh (2 at 2.99 and 1 at 3.00 Å)"}, "shortest_distances_of_other_pairs_Å": {"Mg–V": 3.08}, "lowest_mixture_of_other_formulas": [{"formula": "Mg3VRh4", "space_group": "R-3m", "share_of_atoms": 0.667, "formation_energy_eV_per_atom": -0.539, "structure_is_by_analogy": true}, {"formula": "MgRh", "space_group": "Pm-3m", "share_of_atoms": 0.333, "formation_energy_eV_per_atom": -0.467, "structure_is_from": "the Materials Project"}], "energy_above_that_mixture_meV_per_atom": -19}, "notes_on_the_results": {"notes": ["The relaxed crystal is itself among the listed phases, one from Alexandria.", "No lower state came from starting with parallel or opposed spins."]}, "run_times": {"relaxation_and_ground_state": ["The learned potential PET-OMat, first guess at the structure, which DFT may not use (12 atoms): 9 s on 4 vCPUs (AMD EPYC).", "r²SCAN single point, 5 runs (12 atoms): from 10 s (192 k-points, light settings) to 22 s (192 k-points, spin-polarised, light settings) on 4 vCPUs (AMD EPYC), summing to 84 s.", "r²SCAN single point, 5 runs: from 8 s (12 atoms, 540 k-points) to 21 s (24 atoms, 96 k-points, spin-polarised, light settings) on 16 vCPUs (AMD EPYC), summing to 77 s.", "r²SCAN relaxation (12 atoms, 216 k-points, 5 steps): 13 s on 16 vCPUs (AMD EPYC).", "r²SCAN single point with band energies (12 atoms, 270 k-points, bands at 238 k-points): 18 s on 16 vCPUs (AMD EPYC).", "Together these used 35 vCPU-minutes."]}}